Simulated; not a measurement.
{"formula": "VCrGaC", "space_group": "P-6m2", "property": "relaxed structure and formation energy", "method": {"name": "r²SCAN", "program": "dft", "known_error": "On magnetic metals in our tests, it missed measured formation enthalpies by 0.08 eV per atom and volumes by 2% on average. Its competing phases and elements may have used any of our builds. Put on one zero, their energies agreed within 0.13 meV per atom in nine of ten, but about one magnetic run in fifty ended in another state."}, "notes": ["A learned potential took the relaxation's first steps, and DFT finished it. No distortion of lower symmetry was looked for, except any that an order of spins or orbitals brings, so the crystal may be unstable against one.", "The hull is built from a list of measured and predicted phases of these elements, in the same method. Most of those were relaxed by a learned potential and then loosely by DFT, which in a few left the potential's cell as it was.", "In our tests the cohesive energies of 22 transition metals missed by 0.4 eV per atom on average, and a compound carries its elements' errors in proportion.", "The states at the Fermi level are averaged over about 0.1 eV.", "A label such as Ga1 counts that element's sites, in the structure's order.", "The formation energy is relative to bcc V, antiferromagnetic bcc Cr, α-Ga and graphite.", "Our list of phases has no other structure of this formula, so none was compared.", "r²SCAN puts the magnetic metals Cr, Fe and Co too low in energy beside many of their compounds, so one that has been made can seem unstable, most of all where that element is among its competing phases. In our tests, the formation energies of CoSb, Co₂P, Zr₂Co, HfCo₂, FeGe, FeSi and Cr₃Si lay about 0.1 to 0.2 eV per atom above measured ones, but those of Pt's alloys with Cr or Fe (CrPt₃, FePt, FePt₃ and Fe₃Pt) lay about as far below.", "r²SCAN can give a metal moments that are too large, or that the real one lacks, and can choose the wrong order."], "caution": "Some of these results are doubtful; see the notes after them.", "values": {"formation_energy_eV_per_atom": -0.341, "energy_above_hull_meV_per_atom": 25, "cohesive_energy_eV_per_atom": 4.99, "band_gap_eV": 0.0, "states_at_fermi_level_per_eV_per_atom": 0.47, "unenhanced_sommerfeld_coefficient_mJ_per_K2_per_mol_of_atoms": 1.12, "density_g_per_cm3": 6.6, "volume_Å3_per_atom": 11.62, "magnetic_order": "antiferromagnetic", "kind_of_order_is_decided_in_this_method": true, "net_moment_μB_per_formula_unit": 0.0, "dimensions_of_bonding": 3, "is_polar": false, "nearest_neighbours_Å": {"Cr–C": 1.99, "V–C": 2.01, "Cr–Ga": 2.66, "V–Ga": 2.69}, "neighbours": {"V": "3 C at 2.01 Å, 3 Ga at 2.69 Å, 3 Cr at 2.75 Å and 6 V at 2.91 Å", "Cr": "3 C at 1.99 Å, 3 Ga at 2.66 Å, 3 V at 2.75 Å and 6 Cr at 2.91 Å", "Ga1": "6 Cr at 2.66 Å and 6 Ga at 2.91 Å [anticuboctahedron]", "Ga2": "6 V at 2.69 Å and 6 Ga at 2.91 Å [anticuboctahedron]", "C": "3 Cr at 1.99 Å and 3 V at 2.01 Å [CCr₃V₃ octahedron, angles 87 to 94°]"}, "lowest_mixture_of_other_formulas": [{"formula": "V6C5", "space_group": "P3_112", "share_of_atoms": 0.458, "formation_energy_eV_per_atom": -0.662, "structure_is_from": "the Materials Project"}, {"formula": "CrGa", "space_group": "P4/mmm", "share_of_atoms": 0.306, "formation_energy_eV_per_atom": -0.126, "structure_is_by_analogy": true}, {"formula": "Cr2GaC", "space_group": "P6_3/mmc", "share_of_atoms": 0.167, "formation_energy_eV_per_atom": -0.105, "structure_is_from": "the Materials Project"}, {"formula": "CrGa4", "space_group": "Im-3m", "share_of_atoms": 0.069, "formation_energy_eV_per_atom": -0.105, "structure_is_from": "the Materials Project"}], "energy_above_that_mixture_meV_per_atom": 25}, "structure": {"cell": {"a": 2.907, "c": 12.695}, "sites": [["V", "2g", 0, 0, 0.3347], ["Cr", "2h", "1/3", "2/3", 0.163], ["Ga", "1a", 0, 0, 0], ["Ga", "1d", "1/3", "2/3", 0.5], ["C", "2i", "2/3", "1/3", 0.2474]], "relaxed_in": "r²SCAN", "before_relaxation": {"source": "a calculated one from the Open Quantum Materials Database", "space_group": "P-6m2", "cell": {"a": 2.906, "c": 12.621}, "sites": [["V", "2g", 0, 0, 0.333], ["Cr", "2h", "1/3", "2/3", 0.1633], ["Ga", "1a", 0, 0, 0], ["Ga", "1d", "1/3", "2/3", 0.5], ["C", "2i", "2/3", "1/3", 0.2444]]}}, "notes_on_the_results": {"notes": ["Through its 3 C, V shares edges with 3 Cr, and corners with 6 V (V–C–V 93°) and 3 Cr. Through its 3 C, Cr shares edges with 3 V, and corners with 3 V and 6 Cr (Cr–C–Cr 94°). That count leaves out Ga.", "A non-collinear magnetic order, of which none was calculated, is likely to be lower.", "In its magnetic order, a distortion strains the crystal by up to 0.3% and shifts atoms by up to 0.01 Å, which is averaged out in the structure that is given."]}, "run_times": {"relaxation_and_ground_state": ["The learned potential PET-OMat, first guess at the structure, which DFT may not use (8 atoms): 20 s on 4 vCPUs (Intel Xeon).", "r²SCAN single point, 14 runs: from 12 s (8 atoms, 128 k-points, spin-polarised) to 37 s (8 atoms, 1,156 k-points, spin-polarised) on 4 vCPUs (Intel Xeon), summing to 5.4 min.", "r²SCAN single point, 13 runs (spin-polarised): from 13 s (16 atoms, 338 k-points, light settings) to 72 s (32 atoms, 400 k-points) on 16 vCPUs (Intel Xeon), summing to 6.9 min.", "r²SCAN relaxation, 4 runs (spin-polarised): from 21 s (8 atoms, 507 k-points, 6 steps) to 57 s (16 atoms, 240 k-points, 12 steps) on 16 vCPUs (Intel Xeon), summing to 2.6 min.", "r²SCAN single point (8 atoms, 676 k-points, spin-polarised, light settings): 49 s on 4 vCPUs (Intel Xeon).", "r²SCAN single point with band energies (32 atoms, 400 k-points, bands at 130 k-points, spin-polarised): 2.0 min on 16 vCPUs (AMD EPYC).", "Together these used 3.5 vCPU-hours."]}}